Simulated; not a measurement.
{"material": "amorphous Co₆₂B₃₃W₅", "nominal_atomic_percent": {"B": 33.0, "Co": 62.0, "W": 5.0}, "how_its_cells_were_made": "The learned potential PET-OMat-S 1.0 cooled 4 melts of about 100 atoms (starting temperature 2500 to 2700 K) at 69 to 75 K/ps, with its pressure corrected to DFT's, to 45% of their starting temperature, and then to 300 K in a few ps. VASP, in r²SCAN at one k-point, with collinear spin from a ferromagnetic start, then relaxed each glass's atoms and volume at 0 K. So fast a quench leaves more disorder than a real glass has, and the composition may really crystallise or unmix.", "cell": "Number 4 of 4. One cell's values scatter about the glass's.", "atoms_in_the_cell": {"B": 33, "Co": 63, "W": 5}, "structure": {"method": "A learned potential's quench, relaxed in r²SCAN by VASP.", "cubic_cell_side_angstrom": 9.765, "positions_angstrom": {"B": [[1.8, 1.94, 0.85], [9.57, 7.03, 4.02], [2.79, 1.81, 2.29], [6.93, 2.26, 5.85], [3.54, 1.95, 7.98], [5.39, 7.21, 1.07], [4.37, 2.62, 2.54], [0.41, 6.63, 1.34], [8.86, 3.51, 7.86], [8.33, 9.39, 5.53], [2.44, 2.98, 6.03], [2.39, 8.83, 3.33], [9.23, 4.84, 8.93], [8.46, 7.65, 7.96], [5.69, 8.42, 4.05], [7.66, 0.16, 1.03], [3.07, 5.8, 3.05], [3.01, 5.17, 8.79], [5.07, 7.71, 7.49], [6.24, 2.63, 9.74], [5.82, 5.82, 9.61], [2.49, 0.66, 7.0], [9.7, 1.04, 8.77], [4.26, 3.52, 5.36], [9.3, 4.33, 3.68], [6.02, 0.89, 6.73], [6.57, 4.48, 3.48], [2.23, 6.82, 8.97], [1.72, 1.37, 5.45], [1.51, 7.51, 6.04], [8.71, 8.5, 1.22], [3.0, 8.65, 9.6], [4.51, 5.29, 5.82]], "Co": [[2.6, 4.88, 5.04], [1.16, 5.3, 0.06], [7.27, 4.26, 9.29], [5.66, 2.52, 7.8], [5.61, 2.51, 4.15], [2.43, 3.22, 9.13], [6.51, 7.72, 9.11], [2.55, 9.26, 5.31], [4.06, 1.55, 6.04], [2.61, 8.42, 7.64], [8.13, 5.48, 7.26], [8.02, 2.24, 1.03], [0.37, 5.61, 5.33], [6.03, 6.47, 3.4], [1.36, 0.85, 3.49], [2.74, 3.87, 1.71], [3.78, 3.91, 7.22], [8.08, 1.56, 7.54], [7.92, 2.88, 3.57], [5.58, 5.61, 7.65], [0.5, 2.82, 2.34], [0.59, 6.79, 7.75], [8.88, 4.55, 1.46], [0.11, 2.94, 9.53], [6.63, 0.48, 4.77], [2.51, 9.67, 1.48], [4.09, 7.0, 4.85], [4.68, 4.15, 9.46], [3.11, 6.29, 7.01], [0.92, 8.33, 9.67], [6.64, 8.44, 2.06], [1.9, 7.11, 4.11], [6.23, 1.17, 2.17], [7.05, 8.97, 7.08], [0.77, 2.1, 7.2], [4.56, 4.58, 3.66], [6.47, 0.68, 9.28], [3.01, 2.63, 4.06], [7.65, 8.07, 4.21], [6.23, 4.22, 5.7], [4.14, 7.8, 2.66], [7.92, 5.55, 4.55], [1.03, 5.32, 2.8], [6.0, 3.53, 1.8], [8.54, 6.86, 2.39], [0.65, 8.42, 2.37], [8.6, 3.55, 5.93], [9.19, 1.36, 5.22], [8.74, 7.37, 6.04], [0.29, 8.83, 4.65], [4.81, 9.14, 0.69], [2.4, 6.98, 1.35], [6.87, 5.75, 1.42], [6.29, 6.87, 5.9], [4.86, 8.95, 5.9], [2.03, 0.73, 8.94], [4.43, 5.59, 1.54], [0.18, 0.65, 0.98], [4.17, 6.97, 9.18], [8.69, 6.63, 9.67], [4.53, 0.07, 8.09], [8.5, 9.23, 9.11], [0.82, 3.22, 4.73]], "W": [[4.19, 1.77, 0.48], [1.17, 4.47, 7.33], [8.58, 0.38, 3.05], [4.25, 0.39, 3.45], [0.31, 9.37, 7.07]]}}, "density": {"method": "The volume that VASP's r²SCAN gave after the learned potential's quench.", "known_error": "Against 31 measured amorphous metals it was 3% high on average, and its root-mean-square error in a change was 9%.", "g_per_cm3": 8.9}}